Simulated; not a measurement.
{"kind": "a ferroelectric domain wall's energy and its barrier to moving", "material": "ZnS", "phase": "wurtzite (P6₃mc), whose non-polar parent has flat hexagonal layers. That phase is assumed, and needn't be the stable one, nor switch in practice", "condition": "on its own relaxed lattice", "wall": "180° wall on (11-20), the armchair inversion boundary", "method": "Plane-wave PAW DFT at 0 K, with no applied field and no zero-point energy, in our DFT code, whose builds are named with the runs below. The main method is r²SCAN+rVV10, on whose forces the structures were relaxed. The periodic cell has 60 sites and two walls, and is 28 Å long. Its first two vectors are the single domain's, and its third was free. The two domains were joined at a plane and relaxed, from 3 starts. The learned potential PET-MAD then relaxed 15 shaken or shifted copies of one wall, and found no other low form that passed our tests. The step is a climbing elastic band of 7 images, on which one wall moves by 1.90 Å to its next like place, everywhere at once. PET-MAD relaxed 4 starting paths, and DFT 2 of them, with steps that the potential proposed. All that was done again in r²SCAN and PBEsol, each from its own relaxed crystal. The values in LDA and HSE06 are single points on the main method's structures, stretched to each one's own lattice, which tend to agree better than separate relaxations would. Our DFT code's energies are on a 3×3×1 k-mesh through Γ, where the relaxations had it shifted, at a cutoff of 360 eV (300 in HSE06). Its search for lower electronic states was on for each of those points, which were closed shells, without spin. A real wall moves far more easily, by small nuclei and with the help of heat.", "numerical_checks": "In a few early wurtzites and PbTiO₃, VASP's wall energies and barriers on the same structures lay within 3% of these. In 19 walls a search three times as wide changed no energy by over 0.1%, and lowered no barrier by over 3.4 mJ/m² (7%). In short cells of 17 wurtzites and PbTiO₃ the RPA's wall energies lay 3 to 14% over r²SCAN's, and its barriers within 9%. In AgI, CuI and CuBr its energies were 25 to 290% higher, and its barriers up to 41%. In nine fluorites its energies lay within 3%, but for the Pbca wall's, which were about 10 mJ/m² (35 to 71%) lower, and its barriers were up to 54% higher. In longer cells GaN's values moved by under 1%, and the energy and barrier of PbTiO₃'s 90° wall by 1.5 and 11%.", "series": ["Domain walls in ZnS, on its own relaxed lattice, changing the wall", "The 180° wall on (11-20), the armchair inversion boundary, in bulk ZnS that is strained across its polar axis, changing the biaxial strain", "The 180° wall on (11-20), the armchair inversion boundary, in crystals of the wurtzite family on their own lattices, changing the crystal"], "lab_check": "No measured barrier or binding energy was found, nor any directly measured wall energy, so those are unchecked. The main method met five of six marks on walls' structure and gap, which were set beforehand. At GaN's (10-10) wall one domain's Ga layers lie 7.5 pm along c from the other's N layers, against a measured 8 ± 1 (7% less), and the wall expands by 4.7 pm, against 0 ± 4, which is the miss (1.7% of the planes' spacing; Labat et al., doi:10.1021/acsnano.5b03857). That plane is lower than (11-20), as is seen. The gap there is unchanged within 0.4%, where luminescence suggests a fall of 0.55% (arXiv:1607.04036). That met its mark only barely, so small changes of a gap shouldn't be trusted. In GaN with 31% Sc, the steps between facing columns are 2% larger for the metals, and 15% smaller for N, than those imaged in a film that its authors modelled at that share (arXiv:2312.08645).", "wall_energy_mJ_per_m2": {"r²SCAN+rVV10": 200.7, "r²SCAN": 181.8, "PBEsol": 182.9, "LDA": 209.7, "HSE06": 162.1}, "barrier_to_one_step_mJ_per_m2": {"r²SCAN+rVV10": 134.1, "r²SCAN": 132.0, "PBEsol": 138.5, "LDA": 150.2, "HSE06": 128.2}, "agreement": "The methods agree on the sign of the wall's energy, and span 23% of the largest value. The methods agree on the sign of the barrier, and span 15% of the largest value.", "frame": "The wall lies in the xy plane, with the domain A above it and B below, and a step moves it upwards, so that B grows. From the non-polar parent, A's cations are shifted against its anions towards +x, and B's towards −x, and at a 90° wall both towards +z as well. A row is a line of atoms along x.", "in_r²SCAN+rVV10": {"single_domain": {"lattice_Å": {"a": 3.791, "c": 6.226}, "change_of_polarisation_as_the_wall_passes_by_Berry_phases_µC_per_cm2": 128.5}, "expansion_across_the_wall_pm": 9, "offset_of_A's_cation_lattice_from_B's_along_x_and_y_pm": [107, 0], "rows_across_the_wall": {"columns": "element, height above the wall (Å), shift along x (Å) from the middle of its three anions in the basal plane and the two along c", "rows": ["Zn -6.6 -0.784", "Zn -6.6 -0.784", "Zn -4.7 -0.787", "Zn -4.7 -0.787", "Zn -2.8 -0.784", "Zn -2.8 -0.784", "Zn -0.9 -0.670", "Zn -0.9 -0.670", "Zn 0.9 0.670", "Zn 0.9 0.670", "Zn 2.8 0.784", "Zn 2.8 0.784", "Zn 4.7 0.787", "Zn 4.7 0.787", "Zn 6.6 0.784", "Zn 6.6 0.784"]}, "bonds_and_charges": {"about": "An ion's neighbours are the counter-ions within 1.27 times the mean of its three shortest bonds.", "in_a_domain": {"Zn": {"ions_by_number_of_neighbours": {"4": 2}, "shortest_mean_longest_bond_Å": [2.325, 2.326, 2.328], "least_and_most_Bader_charge": [0.97, 0.97]}, "S": {"least_and_most_Bader_charge": [-0.97, -0.97]}}, "within_2.9_Å_of_the_wall": {"Zn": {"ions_by_number_of_neighbours": {"4": 8}, "shortest_mean_longest_bond_Å": [2.292, 2.323, 2.355], "least_and_most_Bader_charge": [0.97, 0.98]}, "S": {"least_and_most_Bader_charge": [-0.98, -0.97]}}, "the_same_at_the_top_of_the_step": {"Zn": {"ions_by_number_of_neighbours": {"3": 1, "4": 5}, "shortest_mean_longest_bond_Å": [2.268, 2.316, 2.411], "least_and_most_Bader_charge": [0.97, 0.98]}, "S": {"least_and_most_Bader_charge": [-1.03, -0.96]}}}, "step": {"wall's_area_in_the_cell_Å2": 40.9, "images'_energies_meV": [0, 44, 235, 342, 248, 342, 230, 41, 0], "share_of_the_step's_dipole_by_formal_charges": [0.0, 0.05, 0.17, 0.31, 0.51, 0.69, 0.84, 0.96, 1.0], "furthest_move": "Zn, by 1.05 Å", "order": "The cell's 2 moving rows go one after another.", "field_that_would_tilt_every_image_below_the_start_to_first_order_MV_per_cm": 22.0}}, "in_r²SCAN": {"lattice_Å": {"a": 3.807, "c": 6.247}, "change_of_polarisation_as_the_wall_passes_by_Berry_phases_µC_per_cm2": 127.2}, "in_PBEsol": {"lattice_Å": {"a": 3.782, "c": 6.208}, "change_of_polarisation_as_the_wall_passes_by_Berry_phases_µC_per_cm2": 129.0}, "band_edges": {"about": "On the k-mesh, with the potentials lined up in the middles of the domains.", "r²SCAN+rVV10": {"gap_of_a_single_domain_eV": 2.782, "gap_of_the_cell_with_walls_eV": 2.817, "shifts_of_its_valence_and_conduction_edges_eV": [0.0, 0.04]}, "HSE06": {"gap_of_a_single_domain_eV": 3.351, "gap_of_the_cell_with_walls_eV": 3.391, "shifts_of_its_valence_and_conduction_edges_eV": [0.0, 0.04]}}, "structure_in_r²SCAN+rVV10": {"about": "The atoms within 5.5 Å of the plane where the domains were joined, in Å.", "cell": [[6.226, 0.0, 0.0], [0.0, 6.567, 0.0], [-0.002, 3.283, 28.617]], "atoms": ["Zn -0.471 2.088 -4.784", "Zn 2.642 4.261 -4.784", "S 0.315 4.275 -4.777", "S 3.428 2.074 -4.777", "Zn -0.468 5.379 -2.880", "Zn 2.645 0.971 -2.880", "S 0.322 0.991 -2.892", "S 3.435 5.358 -2.892", "Zn -0.459 2.124 -1.039", "Zn 2.655 4.226 -1.038", "S 0.300 4.286 -0.993", "S 3.413 2.063 -0.993", "Zn 0.595 5.407 1.048", "Zn 3.708 0.943 1.049", "S -0.164 1.003 1.002", "S 2.949 5.347 1.003", "Zn 0.605 2.095 2.889", "Zn 3.718 4.254 2.889", "S -0.185 4.274 2.902", "S 2.928 2.076 2.902", "Zn 0.608 5.371 4.795", "Zn 3.721 0.978 4.795", "S -0.178 0.991 4.786", "S 2.935 5.358 4.786"]}, "run_times": ["r²SCAN+rVV10 relaxation of the unit cell in our DFT code, with starts or steps proposed by the learned potential PET-MAD, and its Berry phases (4 atoms): 22 s on 8 vCPUs (AMD EPYC).", "r²SCAN+rVV10 relaxations and elastic bands of a clean wall in our DFT code, with starts or steps proposed by the learned potential PET-MAD (60 atoms): 334 s on 16 vCPUs (AMD EPYC).", "r²SCAN+rVV10 single points in our DFT code, with a search for lower electronic states (60 atoms): 39 s on 16 vCPUs (AMD EPYC).", "LDA relaxation of the unit cell in our DFT code, with starts or steps proposed by the learned potential PET-MAD, and its Berry phases (4 atoms): 22 s on 8 vCPUs (AMD EPYC).", "LDA single points in our DFT code, with a search for lower electronic states (60 atoms): 19 s on 16 vCPUs (AMD EPYC).", "HSE06 relaxation of the unit cell in our DFT code, with starts or steps proposed by the learned potential PET-MAD (4 atoms): 25 s on 8 vCPUs (AMD EPYC).", "HSE06 single points in our DFT code, with a search for lower electronic states (60 atoms): 18 s on one H200.", "r²SCAN relaxation of the unit cell in our DFT code, with starts or steps proposed by the learned potential PET-MAD, and its Berry phases (4 atoms): 24 s on 8 vCPUs (AMD EPYC).", "r²SCAN relaxations and elastic bands of a clean wall in our DFT code, with starts or steps proposed by the learned potential PET-MAD (60 atoms): 215 s on 16 vCPUs (AMD EPYC).", "r²SCAN single points in our DFT code, with a search for lower electronic states (60 atoms): 20 s on 16 vCPUs (AMD EPYC).", "PBEsol relaxation of the unit cell in our DFT code, with starts or steps proposed by the learned potential PET-MAD, and its Berry phases (4 atoms): 19 s on 8 vCPUs (AMD EPYC).", "PBEsol relaxations and elastic bands of a clean wall in our DFT code, with starts or steps proposed by the learned potential PET-MAD (60 atoms): 330 s on 16 vCPUs (Intel Xeon).", "PBEsol single points in our DFT code, with a search for lower electronic states (60 atoms): 16 s on 16 vCPUs (AMD EPYC)."]}